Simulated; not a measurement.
{"formula": "CaHfAu2", "space_group": "P4/mmm", "property": "optical response and colour of a metal", "method": {"name": "r²SCAN", "program": "dft", "known_error": "In our tests on 21 metals, its reflectance near 633 nm missed the measured one by 4 percentage points in the median, but by 19 to 28 in copper, TiN and AuAl₂, and in an earlier test by 38 in VN."}, "notes": ["The spectrum is that of independent particles, without local fields or spin–orbit coupling. The free electrons' damping isn't calculated, but taken as 0.1 eV. The transitions between bands are smeared by 0.1 eV, and their lifetimes, which would smooth peaks and dips, are left out.", "A reflectance is a flat surface's at normal incidence, and the colour is that of its mirror reflection in daylight. They and ε are means over polarisations. The film is free-standing and has that mean ε, and the sunlight is AM1.5G. The sphere is far smaller than the wavelength, and a value for a range is a mean over photon energy.", "r²SCAN puts the filled d bands of Au too high, so any transitions from them begin too low, in a true metal by some tenths of an eV.", "The lowest plasmon is taken as the first energy at which ε₁ rises through zero with an ε₂ under 2, or under 5 if that zero is sharp. The strongest peak of energy loss can lie far higher. Over 8 eV ε₁ often grazes zero, so the plasmon can be many eV wide, and another zero could have counted. Its energy hasn't been tested against measurement."], "values": {"unscreened_plasma_energy_of_free_electrons_eV": 4.74, "least_unscreened_plasma_energy_over_polarisations_eV": 2.92, "polarisation_of_plasmon_and_onset": "across c", "lowest_plasmon_eV": 11.9, "interband_onset_eV": null, "reflectance_percent": {"450 nm": 39, "550 nm": 44, "633 nm": 48, "650 nm": 50}, "permittivity_at_633_nm": {"ε1": -1.5, "ε2": 12}, "interband_ε2": {"0.5 eV": 42, "0.75 eV": 18, "1 eV": 21, "1.25 eV": 16, "1.5 eV": 8.6, "2 eV": 11, "3 eV": 7.8, "5 eV": 7.7}, "plasmonic_quality_−ε1/ε2_at_633_nm": 0.13, "colour_CIELAB": {"L*": 73, "a*": 0, "b*": 7, "C*": 7}, "sunlight_absorbed_by_an_opaque_piece_percent": 45, "daylight_through_a_10_nm_film_percent": 39, "width_of_hyperbolic_range_eV": 0.0, "absorption_of_a_small_sphere_in_water_um2_per_um3": {"400 to 700 nm": 24, "700 to 1350 nm": 8.4}, "mean_interband_ε2_from_800_to_2500_nm": 19}, "structure": {"cell": {"a": 3.462, "c": 7.212}, "sites": [["Ca", "1a", 0, 0, 0], ["Hf", "1b", 0, 0, 0.5], ["Au", "2h", 0.5, 0.5, 0.2924]], "relaxed_in": "r²SCAN", "starting_structure": "a calculated one from the Alexandria database"}, "ground_state": {"method": "r²SCAN", "program": "dft", "energy_above_hull_meV_per_atom": 89, "magnetic_order": "none"}, "notes_on_the_results": {"notes": ["The free electrons' plasma energy is 4.74 eV (5.4 across c and 2.9 along c). The plasmon is given for light polarised across c, where the crystal conducts best. That polarisation's ε₁ first rises through zero at 2.88 eV, but with an ε₂ of 7.9 that is too damped to count as a plasmon. The lowest zero that is sharp, or has little loss, is the plasmon at 11.90 eV.", "Up to 8 eV, the mean ε₂ of the transitions between bands has local peaks of 13 at 1.8 eV, 7.6 at 4.9 eV and 8.7 at 6.5 eV. For light polarised across c, the ε₂ of the transitions between bands is already over 1 at 0.3 eV, the lowest energy that is looked at, so no onset is given. A clear window, in which it stays under 1 just above the plasmon, is looked for only where the plasmon lies under 5 eV.", "At 633 nm, by axis, ε is −2.6 + 10i across c and 0.85 + 15i along c.", "The absorption of a small sphere of it in water has no strong, clear peak between 0.5 and 5 eV, but rises to 49 μm² per μm³ by 5 eV. The sphere's plasmon needs ε₁ near −3.5 and a small ε₂.", "From 1.07 eV to 2.87 eV, ε₁ is negative for one polarisation and positive for another, and that is the widest of several such stretches. But to count as hyperbolic it has to be larger in size than ε₂ in both, and no such range is 0.05 eV wide. Within that stretch it comes nearest at 1.58 eV, where ε is −6.6 + 8.9i across c and 6.8 + 9.9i along c."]}, "run_times": {"this_property": ["r²SCAN single point with independent-particle optics (4 atoms, 648 k-points, 324-point k-mesh for the optics, 75 bands, k·p interpolation between the k-points): 45 s on 4 vCPUs (Intel Xeon)."]}}